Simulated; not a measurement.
{"formula": "Ta2RuPtSn2", "space_group": "I-42d", "property": "Mössbauer parameters", "of": {"nucleus": "119Sn"}, "method": {"name": "r²SCAN", "program": "dft", "known_error": "In our tests its isomer shifts missed 27 measured ones by 0.12 mm/s on average, and its splittings were typically a quarter off, and too large for tin(II)."}, "notes": ["The parameters are for atoms at rest. Velocities are for the γ ray of 23.87 keV. The splitting has the sign of eQVzz, for the excited level's tabulated quadrupole moment Q of −132 mb (Stone, IAEA, INDC(NDS)-0833, 2021).", "The isomer shift is against CaSnO₃ or SnO₂, from the density at the nucleus by a straight line that is fitted to the measured shifts of 27 sites. How well it ranks similar crystals hasn't been tested.", "Spin–orbit coupling is left out, which can move the gradients at and beside Ta, Pt and Sn. In our tests it moved some heavy elements' by next to nothing, and Bi's in Bi₂Se₃ by over half.", "The remaining notes are on the crystal's structure and ground state.", "In an intermetallic compound, boride, carbide or silicide of a transition metal, the gap in r²SCAN can be too wide as well as too narrow."], "values": {"sites": {"Sn": {"isomer_shift_mm_per_s": 1.37, "quadrupole_splitting_mm_per_s": 0.57, "Vzz_1e21_V_per_m2": -6.21, "asymmetry": 0.8, "Vzz_axis": "at 35° to its shortest bond (to Ru)"}}}, "structure": {"cell": {"a": 6.205, "c": 12.374}, "sites": [["Ta", "8d", 0.2424, 0.25, 0.125], ["Ru", "4a", 0, 0, 0], ["Pt", "4b", 0, 0, 0.5], ["Sn", "8d", 0.7547, 0.25, 0.125]], "relaxed_in": "r²SCAN", "starting_structure": "a calculated one from the Open Quantum Materials Database"}, "ground_state": {"method": "r²SCAN", "program": "dft", "energy_above_hull_meV_per_atom": 0, "magnetic_order": "none"}, "notes_on_the_results": {"notes": ["By Löwdin's projections, Sn's valence shell holds 1.34 s and 3.07 p electrons, of which the p orbital along the axis of Vzz holds 1.04 electrons, and the two across it 1.01 each on average. These counts move charge from anions to cations, so they compare only between sites with like neighbours, and to about 0.03 electron. In our tests an imbalance of under 0.2 electron followed the gradient poorly. In a few test crystals an s electron was worth about +3.6 mm/s of shift, and a p electron −0.4."]}, "run_times": {"this_property": ["r²SCAN single point with electric field gradients (12 atoms, 144 k-points): 17 s on 4 vCPUs (AMD EPYC).", "r²SCAN single point (12 atoms, 144 k-points): 23 s on 4 vCPUs (AMD EPYC).", "Together these used 2.7 vCPU-minutes."]}}